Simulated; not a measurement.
{"formula": "C12H10Cl2NNaO5", "space_group": "P-1", "property": "refractive index and optical absorption", "method": {"name": "r²SCAN+rVV10 by independent particles, moved to HSE06's gap, without excitons, local fields, phonons or spin–orbit coupling", "program": "dft", "known_error": "In our tests on 54 crystals with direct gaps over 1.2 eV, it missed the refractive index measured below the gap by 3% on average, while Abbe numbers were about a quarter too high, and absorption near the edge was often only half the measured."}, "notes": ["Local fields would lower the index and the absorption most for light polarised perpendicular to its chains.", "The onsets share the error of HSE06's gap. In our tests on 150 semiconductors to which it gave 1 to 4 eV, HSE06 missed the measured gap by 0.3 eV on average, and was up to about 1 eV too narrow in ionic ones.", "Coordinates of k are in the reciprocal axes of the conventional cell.", "The remaining notes are on the crystal's structure and ground state.", "The gap in r²SCAN+rVV10 is typically 20 to 30% too narrow, by our tests."], "values": {"refractive_index_at_long_wavelengths": 1.83, "electronic_permittivity": 3.36, "refractive_index_at_589_nm": 1.93, "refractive_index_at_589_nm_by_polarisation": {"at 43° from b": 1.55, "at 42° from a": 1.91, "at 3° from c": 2.25}, "birefringence_at_long_wavelengths": 0.546, "birefringence_at_589_nm": 0.703, "abbe_number": null, "onset_of_direct_absorption_at_1_per_μm_eV": 3.09, "onset_above_band_gap_eV": 0.93, "onset_of_direct_absorption_at_10_per_μm_eV": 3.17, "direct_absorption_at_589_nm_per_μm": 0, "efficiency_of_an_ideal_solar_cell_0.5_μm_thick_by_direct_absorption_percent": 4.5}, "structure": {"cell": {"a": 4.877, "b": 8.141, "c": 16.332, "alpha": 87.16, "beta": 83.53, "gamma": 90.41}, "sites": [["Na", "2i", 0.2082, 0.0337, 0.2433], ["C", "2i", -0.0095, 0.4412, 0.6941], ["C", "2i", 0.0397, 0.9166, 0.923], ["C", "2i", 0.0511, 0.5054, 0.1636], ["C", "2i", 0.0609, 0.9319, 0.5798], ["C", "2i", 0.1084, 0.5165, 0.3866], ["C", "2i", 0.1547, 0.3857, 0.8503], ["C", "2i", 0.1669, 0.9416, 0.0639], ["C", "2i", 0.1659, 0.9382, 0.4282], ["C", "2i", 0.1862, 0.8656, 0.988], ["C", "2i", 0.1959, 0.3284, 0.706], ["C", "2i", 0.2083, 0.8783, 0.5081], ["C", "2i", 0.2779, 0.3011, 0.7841], ["O", "2i", 0.0603, 0.8569, 0.8533], ["O", "2i", 0.0961, 0.8816, 0.6517], ["O", "2i", 0.3011, 0.9026, 0.1219], ["O", "2i", 0.2964, 0.8943, 0.3632], ["O", "2i", 0.4734, 0.7506, 0.747], ["N", "2i", 0.1263, 0.4812, 0.2399], ["H", "2i", -0.0017, 0.4108, 0.5658], ["H", "2i", 0.0711, 0.386, 0.4031], ["H", "2i", 0.1594, 0.434, 0.1165], ["H", "2i", 0.2165, 0.3655, 0.9114], ["H", "2i", 0.3294, 0.541, 0.3841], ["H", "2i", 0.2831, 0.3972, 0.2483], ["H", "2i", 0.2926, 0.2632, 0.6543], ["H", "2i", 0.3371, 0.7694, 0.7948], ["H", "2i", 0.3746, 0.7828, 0.6996], ["H", "2i", 0.4385, 0.2146, 0.7949], ["Cl", "2i", 0.41, 0.701, 0.9739], ["Cl", "2i", 0.4662, 0.7347, 0.5191]], "relaxed_in": "r²SCAN+rVV10", "starting_structure": "a measured one from the Crystallography Open Database"}, "ground_state": {"method": "r²SCAN+rVV10", "program": "dft", "energy_above_hull_meV_per_atom": 269, "magnetic_order": "none"}, "notes_on_the_results": {"notes": ["Every transition is moved up by 0.77 eV, which makes the least direct gap 2.35 eV, as in HSE06. The band gap in HSE06 is 2.17 eV, and without phonons nothing is absorbed between the two.", "The transition across r²SCAN+rVV10's least direct gap, at the zone-boundary point k = (0.5, 0, 0), is forbidden or nearly so: its Kane energy 2|p|²/m is under 0.01 eV. The first transition at that point whose mean Kane energy is 1 eV or more lies 2.77 eV higher.", "Direct absorption that is under 1 per μm, but can still matter in a thick piece, begins at the least direct gap of 2.35 eV.", "Some polarisation reaches 1 per μm at 2.59 eV, and each has done so by 3.14 eV. But they don't all reach it at once until 3.90 eV.", "Up to 9 eV, the mean ε₂, smoothed, has peaks of 4.9 at 3.6 eV, 2.8 at 5.3 eV, 5.7 at 6.1 eV and 2.1 at 7.3 eV.", "The mean index rises by 0.1064 from 656 to 486 nm, for an Abbe number of 8.7, which doesn't count, since the crystal absorbs at or near those wavelengths.", "Sunlight (AM1.5G) offers 11.2 mA/cm² above the band gap of 2.17 eV, of which a film 500 nm thick on a mirror, with no reflection at its front, absorbs 2.7 by direct transitions. With only the radiative loss of a perfect absorber with that gap, a film's efficiency would be 4.5%.", "The remaining notes are on the crystal's structure and ground state.", "Its volume ends 7% smaller than in the measured structure from which it began. The calculation leaves out thermal and zero-point expansion."]}, "run_times": {"this_property": ["HSE06 single point with band energies (62 atoms, 20 k-points, bands at 6 k-points): 45 s on 32 vCPUs (AMD EPYC).", "r²SCAN+rVV10 single point with independent-particle optics, 2 runs (62 atoms, 30 k-points): 40 s (1 k-point for the optics, 81 empty bands) and 9.8 min (153 empty bands) on 16 vCPUs (AMD EPYC).", "Together these used 3.2 vCPU-hours."]}}